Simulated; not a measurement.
{"formula": "Na2MnTiS4", "space_group": "P2/m", "property": "phonon spectrum", "method": {"name": "harmonic phonons by finite displacements in r²SCAN", "program": "The DFT code for the forces and phonopy 4.13 for the interpolation, with our own scripts for the force constants and sums", "known_error": "In our tests on crystals that r²SCAN makes magnetic metals, the highest optical frequency at Γ, without any longitudinal shift, was typically 4% from the measured one and at worst 19% (12 crystals), but it gave a stable ferromagnet (hcp Co) a large imaginary mode in two programs."}, "notes": ["The force constants are from frozen waves at 8 distinct wavevectors, on a superlattice that is at least 7 Å across.", "The electrons are smeared by 0.15 eV, which weakens any anomaly that comes from the Fermi surface.", "On a superlattice under 10 Å across the displacements may be off by 5% or more, since it has few of the long waves on which they rest.", "The sums over the modes are given whether or not the crystal survives to each temperature, and leave out anharmonicity, thermal expansion, the electrons' part and the spins' part.", "The k-points can move a metal's low modes far: in our tests a denser mesh raised one by half in one metal, and made a large imaginary one real in another.", "An instability that the Fermi surface causes between the calculated wavevectors could be missed, as could a weak one to a uniform strain.", "The Debye temperature is that of a Debye spectrum with the same mean frequency, and can lie far from the usual one, which rests on the sound waves.", "The dispersion's lines are in the reciprocal axes of the conventional cell, and run from Γ up to the wave that doubles the primitive cell. A point with * is interpolated, which is least sure for the lowest branches, and can make a real mode imaginary. On a superlattice under 10 Å across, a low mode with * can be off by half or more, as one was in our test of HfVGe.", "Wavevectors q are in the reciprocal axes of the conventional cell.", "The remaining notes are on the crystal's structure and ground state.", "Without a U, r²SCAN can turn an insulating sulfide or selenide with moments into a metal, as r²SCAN did GaV₄S₈ in our tests, though most such metals had no gap in HSE06 either.", "r²SCAN can give a metal moments that are too large, or that the real one lacks, and can choose the wrong order."], "caution": "Some of these results are doubtful; see the notes after them.", "values": {"has_imaginary_modes": false, "highest_frequency_cm-1": 359, "optical_frequencies_at_gamma_cm-1": [95, 102, 124, 128, 129, 146, 149, 178, 190, 190, 196, 209, 218, 224, 231, 252, 264, 268, 291, 318, 334], "frequencies_at_zone_boundary_cm-1": {"q = (0, 0, 1/2)": [61, 61, 100, 103, 108, 112, 121, 133, 151, 155, 175, 177, 183, 196, 211, 213, 228, 236, 246, 255, 267, 290, 302, 359], "q = (1/2, 0, 0)": [68, 80, 90, 100, 115, 121, 129, 135, 140, 143, 163, 176, 190, 206, 210, 221, 228, 246, 250, 255, 263, 284, 301, 356], "q = (1/2, 0, 1/2)": [73, 76, 81, 86, 105, 108, 123, 144, 149, 166, 167, 195, 196, 200, 216, 220, 235, 236, 250, 259, 273, 285, 302, 332], "q = (1/2, 1/2, 1/2)": [83, 91, 106, 110, 121, 137, 141, 157, 168, 171, 174, 191, 199, 209, 226, 236, 236, 244, 251, 263, 278, 295, 308, 311], "q = (0, 1/2, 0)": [84, 108, 113, 120, 140, 142, 153, 159, 161, 176, 185, 192, 196, 216, 216, 232, 237, 238, 252, 273, 280, 285, 297, 305], "q = (1/2, 1/2, 0)": [84, 96, 117, 117, 123, 123, 156, 169, 171, 182, 186, 202, 208, 210, 212, 224, 229, 250, 258, 264, 272, 284, 295, 308], "q = (0, 1/2, 1/2)": [85, 106, 108, 121, 125, 138, 153, 154, 174, 177, 183, 200, 206, 210, 217, 227, 236, 246, 254, 272, 278, 280, 291, 302]}, "dispersion_cm-1": {"(ζ, 0, 0)": {"ζ = 0": [0, 0, 0, 95, 102, 124, 128, 129, 146, 149, 178, 190, 190, 196, 209, 218, 224, 231, 252, 264, 268, 291, 318, 334], "ζ = 1/8*": [22, 25, 41, 96, 102, 125, 128, 129, 146, 147, 179, 182, 193, 203, 207, 220, 224, 231, 251, 262, 268, 292, 312, 340], "ζ = 1/4*": [42, 48, 78, 97, 101, 128, 128, 132, 139, 147, 172, 182, 194, 204, 211, 219, 224, 236, 250, 260, 266, 290, 305, 348], "ζ = 3/8*": [59, 70, 94, 99, 109, 123, 130, 131, 135, 147, 165, 182, 189, 205, 213, 218, 226, 244, 247, 257, 264, 286, 302, 354], "ζ = 1/2": [68, 80, 90, 100, 115, 121, 129, 135, 140, 143, 163, 176, 190, 206, 210, 221, 228, 246, 250, 255, 263, 284, 301, 356]}, "(0, ζ, 0)": {"ζ = 0": [0, 0, 0, 95, 102, 124, 128, 129, 146, 149, 178, 190, 190, 196, 209, 218, 224, 231, 252, 264, 268, 291, 318, 334], "ζ = 1/8*": [39, 41, 70, 102, 124, 127, 127, 135, 144, 147, 184, 186, 198, 201, 213, 225, 229, 230, 252, 265, 266, 287, 314, 320], "ζ = 1/4*": [72, 77, 103, 121, 123, 128, 144, 145, 148, 175, 183, 191, 200, 210, 218, 227, 241, 247, 259, 260, 271, 278, 288, 304], "ζ = 3/8*": [87, 98, 113, 121, 129, 140, 149, 156, 165, 174, 181, 194, 196, 216, 222, 233, 238, 250, 252, 269, 276, 282, 286, 301], "ζ = 1/2": [84, 108, 113, 120, 140, 142, 153, 159, 161, 176, 185, 192, 196, 216, 216, 232, 237, 238, 252, 273, 280, 285, 297, 305]}, "(0, 0, ζ)": {"ζ = 0": [0, 0, 0, 95, 102, 124, 128, 129, 146, 149, 178, 190, 190, 196, 209, 218, 224, 231, 252, 264, 268, 291, 318, 334], "ζ = 1/8*": [20, 21, 35, 96, 103, 125, 128, 129, 146, 148, 177, 187, 190, 199, 208, 220, 225, 229, 251, 263, 267, 291, 313, 340], "ζ = 1/4*": [39, 41, 67, 98, 105, 120, 128, 136, 138, 154, 174, 182, 189, 204, 204, 224, 224, 229, 249, 261, 266, 291, 307, 349], "ζ = 3/8*": [54, 55, 92, 101, 108, 112, 125, 133, 145, 158, 175, 177, 187, 197, 209, 218, 227, 234, 247, 258, 266, 290, 303, 356], "ζ = 1/2": [61, 61, 100, 103, 108, 112, 121, 133, 151, 155, 175, 177, 183, 196, 211, 213, 228, 236, 246, 255, 267, 290, 302, 359]}}, "density_of_states": {"bin_width_cm-1": 20, "percent_of_modes": [0, 0, 1, 2, 7, 8, 10, 8, 8, 9, 9, 9, 9, 8, 7, 3, 1, 1]}, "mean_frequency_cm-1": 192, "mean_frequency_by_element_cm-1": {"Na": 166, "Mn": 147, "Ti": 172, "S": 222}, "debye_temperature_of_the_mean_frequency_K": 369, "widest_gap_cm-1": 0, "zero_point_energy_meV_per_atom": 35.7, "vibrational_free_energy_meV_per_atom": {"50 K": 35, "100 K": 33, "200 K": 17, "298 K": -9, "600 K": -130, "1000 K": -351}, "vibrational_entropy_J_per_K_mol_atoms": {"50 K": 2.0, "100 K": 8.4, "200 K": 20.9, "298 K": 29.7, "600 K": 46.4, "1000 K": 59.0}, "isochoric_heat_capacity_J_per_K_mol_atoms": {"50 K": 5.1, "100 K": 13.9, "200 K": 21.1, "298 K": 23.1, "600 K": 24.5, "1000 K": 24.8}, "isochoric_specific_heat_at_298_K_J_per_g_K": 0.666, "mean_on_site_force_constant_N_per_m": {"Na": 40, "Mn": 85, "Ti": 103, "S": 100}, "rms_displacement_along_one_axis_at_298_K_Å": {"Na": 0.124, "Mn": 0.104, "Ti": 0.104, "S": 0.091}, "rms_displacement_along_one_axis_at_0_K_Å": {"Na": 0.069, "Mn": 0.05, "Ti": 0.051, "S": 0.052}, "rms_displacement_by_axis_at_298_K_Å": {"Na": {"a": 0.13, "b": 0.124, "c": 0.122}, "Mn": {"a": 0.109, "b": 0.093, "c": 0.115}, "Ti": {"a": 0.102, "b": 0.093, "c": 0.112}, "S": {"a": 0.091, "b": 0.09, "c": 0.092}}}, "structure": {"cell": {"a": 6.424, "b": 3.599, "c": 6.85, "beta": 108.45}, "sites": [["Na", "1a", 0, 0, 0], ["Na", "1e", 0.5, 0.5, 0], ["Mn", "1f", 0, 0.5, 0.5], ["Ti", "1g", 0.5, 0, 0.5], ["S", "2m", 0.243, 0, 0.7043], ["S", "2n", 0.2763, 0.5, 0.2863]], "relaxed_in": "r²SCAN", "starting_structure": "a calculated one, made by putting other elements into a structure from the Materials Project or the Crystallography Open Database and relaxing it with the learned potential PET-OMat"}, "ground_state": {"method": "r²SCAN", "program": "dft", "energy_above_hull_meV_per_atom": 8, "magnetic_order": "ferromagnetic", "kind_of_order_is_decided_in_this_method": false}, "notes_on_the_results": {"notes": ["The zone's boundary is listed only where a wave doubles the cell. The softest mode there has 42% of its kinetic energy on S, 33% on Mn and 25% on Ti, and moves the atoms mostly along a.", "The spectrum has no gap wider than 6 cm⁻¹.", "It's calculated as a metal, without LO–TO splitting, so if the real crystal has a gap, the top of each band of modes may be too low.", "The forces are those of its calculated ferromagnetic order at 0 K.", "The remaining notes are on the crystal's structure and ground state.", "The magnetic order is undecided, since the lowest states are too close to rank with confidence."]}, "run_times": {"this_property": ["r²SCAN single point, 78 runs (spin-polarised): from 27 s (8 atoms, 640 k-points) to 8.2 min (16 atoms, 320 k-points) on 16 vCPUs (Intel Xeon), summing to 2.6 h.", "phonopy, phonon spectrum and thermal properties from given force constants (8 atoms): 2 s on 4 vCPUs (AMD EPYC).", "phonopy, phonon density of states from given force constants (8 atoms): 2 s on 4 vCPUs (AMD EPYC).", "phonopy, phonon dispersion from given force constants (8 atoms): 2 s on 4 vCPUs (AMD EPYC).", "Together these used 41 vCPU-hours."]}}